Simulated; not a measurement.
{"formula": "AgCu2TiS4", "space_group": "I-42m", "property": "band gap", "method": {"name": "HSE06, without phonons or spin–orbit coupling", "program": "dft", "known_error": "In our tests HSE06 left no gap in two magnets that are measured to have one of about 1 eV or more."}, "notes": ["The calculation keeps the crystal's symmetry, so it could miss a gap that needs orbitals or charges to order, or atoms to pair."], "caution": "The crystal's structure or ground state is in some doubt; see the notes after the results.", "values": {"band_gap_eV": 0.0, "sizes_of_the_largest_moments_within_atomic_spheres_μB": {"Cu": 0.17, "S": 0.11}}, "structure": {"cell": {"a": 5.423, "c": 10.731}, "sites": [["Ag", "2a", 0, 0, 0], ["Cu", "4d", 0, 0.5, 0.25], ["Ti", "2b", 0, 0, 0.5], ["S", "8i", 0.2315, 0.2315, 0.366]], "relaxed_in": "r²SCAN", "starting_structure": "a calculated one from the Alexandria database"}, "ground_state": {"method": "r²SCAN", "program": "dft", "energy_above_hull_meV_per_atom": 52, "band_gap_eV": 0.0, "magnetic_order": "ferromagnetic"}, "notes_on_the_results": {"notes": ["It isn't counted as a half-metal in HSE06: the majority spin has a gap of 2.02 eV, but the Fermi level lies at or beyond its lower edge.", "The remaining notes are on the crystal's structure and ground state.", "DFT often gives a metal weak moments that the real one lacks, so this one's may not be real."]}, "run_times": {"this_property": ["HSE06 single point with band energies (8 atoms, 5×5×5 k-mesh, bands at 10 k-points, spin-polarised): 1.8 min on 16 vCPUs (AMD EPYC).", "PBEsol+U single point (8 atoms, 16 k-points, spin-polarised): 8 s on 4 vCPUs (Intel Xeon).", "HSE06 single point (8 atoms, 5×5×5 k-mesh, spin-polarised): 67 s on 16 vCPUs (AMD EPYC).", "Together these used 47 vCPU-minutes."]}}